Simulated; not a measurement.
{"property": "energy of a planar fault", "host": "BAs", "host_structure": "zinc-blende", "fault": "antiphase boundary on (1 1 0)", "condition": "+2% of biaxial strain", "series": ["The antiphase boundary on (1 1 0) in zinc-blende BAs, by biaxial strain"], "definition": "The energy is the excess over the perfect crystal, for each unit of the fault's area. The two elements change places across the boundary, so that as built like atoms bond, as many of each. As it relaxed, its two sides moved 0.2 Å sideways from the ideal structure's. The strain lies in the fault's plane, and the crystal is free along the normal.", "method": "r²SCAN, with plane waves and PAW, in a periodic cell of 72 atoms with no vacuum, and two boundaries in its 61 Å. Its structure was searched for in the unstrained neutral crystal. The learned potential PET-MAD relaxed 4 shaken starts, and 4 in cells doubled in the plane. r²SCAN relaxed the ideal structure, the potential's lowest and a shake of the best, with the atoms and the cell's third vector free. No atom was added or removed. The best was then shaken and relaxed again with the biaxial strain, so a quite different form that this favours would be missed. The plane waves faded out smoothly about a cutoff of 390 eV, with Gaussian smearing of 0.01 eV, and energies are taken to zero width. It was relaxed on 8×6×1 k-points, and its energy is on 13×10×1. The DFT code's search for lower electronic states ran on each final structure, and included magnetic ones. HSE06, PBEsol and LDA repeated it as single points on r²SCAN's structures, at 300, 300 and 300 eV. The structures were scaled by 0.997 for PBEsol and 0.989 for LDA, which brings the pure host to that functional's own volume. HSE06 took the coarser mesh, and its energies add r²SCAN's change from that to the finer one. TASK gave band edges alone. There is no spin–orbit coupling, and no vibration or temperature. Neighbours are listed out to 2.53 Å, or to 1.22 times the nearest one's distance if that is more.", "known_errors": "Boundaries of this sort haven't been checked against measurements. Cells half as long again moved 14 faults' energies by 1.2 mJ/m² (0.5%) on average, and at most by 9 (2.5%). A search with about three times the starts changed none of 19 boundaries drawn at random. The effect of strain or of carriers hasn't been checked against measurements.", "fault_energy_mJ_per_m2": {"r2SCAN": 274, "HSE06": 293, "PBEsol": 248, "LDA": 264}, "agreement": "The methods agree on the sign. They span 45, or 17% of their mean size.", "band_edges": {"about": "These are one-electron levels of the repeated cell, with no exciton. Each shift is from the perfect crystal's edge, aligned by the atoms' potentials midway between faults, and a narrowing over the gap means that the bands overlap. r²SCAN looked for the edges at the crystal's valleys and along lines of the plane's zone, and the other functionals took its best k-points, which are in the cell's first two reciprocal vectors. A share is a level's within 4 Å of a fault's middle, where 22% of the atoms lie. A level that the fault binds weakly or repels depends on the faults' spacing. A shift away from the gap comes from the repetition, and a lone fault has none. Against 12 measured falls of an exciton's energy at stacking faults, HSE06's narrowing had a median error of 23% (0.03 eV). It was within 15% for six of seven faults in 4H-SiC and 78% too large for the (4,1) fault, and 31 to 52% too small in GaN, ZnO and GaAs. Other boundaries' levels weren't checked. Cells half as long again moved five narrowings by 0.02 eV (14%) on average, and more than doubled 3C-SiC's, which is polar.", "HSE06": {"perfect_gap_eV": 1.686, "narrowing_eV": 0.304, "last_filled_level": {"shift_eV": 0.021, "share_near_a_fault": 0.25, "k_in_the_plane": [0.0, 0.0]}, "first_empty_level": {"shift_eV": -0.284, "share_near_a_fault": 0.73, "k_in_the_plane": [0.475, 0.0]}}, "r2SCAN": {"perfect_gap_eV": 1.231, "narrowing_eV": 0.307, "last_filled_level": {"shift_eV": 0.016, "share_near_a_fault": 0.25, "k_in_the_plane": [0.0, 0.0]}, "first_empty_level": {"shift_eV": -0.291, "share_near_a_fault": 0.75, "k_in_the_plane": [0.475, 0.0]}}, "TASK": {"perfect_gap_eV": 1.448, "narrowing_eV": 0.345, "last_filled_level": {"shift_eV": 0.011, "share_near_a_fault": 0.24, "k_in_the_plane": [0.0, 0.0]}, "first_empty_level": {"shift_eV": -0.334, "share_near_a_fault": 0.76, "k_in_the_plane": [0.475, 0.0]}}, "agreement_on_the_narrowing": "The methods agree on the sign. They span 0.041, or 13% of their mean size."}, "at_the_fault_r2SCAN": {"energy_for_each_cell_of_the_plane_meV": 288.4, "area_of_that_cell_ang2": 16.84, "on_the_coarser_mesh_mJ_per_m2": 275, "expansion_along_the_normal_ang": -0.001, "nearest_inequivalent_atoms": [{"element": "As", "height_ang": -4.22, "neighbours_ang": "2 B at 2.080, 2 B at 2.109", "bader_charge_e": -0.2}, {"element": "B", "height_ang": -4.2, "neighbours_ang": "2 As at 2.091, 2 As at 2.109", "bader_charge_e": 0.2}, {"element": "B", "height_ang": -2.55, "neighbours_ang": "1 As at 2.066, 1 As at 2.080, 2 As at 2.108", "bader_charge_e": 0.2}, {"element": "As", "height_ang": -2.5, "neighbours_ang": "1 B at 2.093, 2 B at 2.108, 1 B at 2.126", "bader_charge_e": -0.21}, {"element": "As", "height_ang": -0.93, "neighbours_ang": "1 B at 2.066, 2 B at 2.110, 1 As at 2.425", "bader_charge_e": -0.21}, {"element": "B", "height_ang": -0.74, "neighbours_ang": "1 B at 1.737, 2 As at 2.110, 1 As at 2.126", "bader_charge_e": 0.22}]}, "perfect_crystal_r2SCAN": {"space_group": "F-43m (216)", "unstrained_cell_to_which_the_indices_refer": {"a_ang": 4.785, "b_ang": 4.785, "c_ang": 4.785, "alpha": 90.0, "beta": 90.0, "gamma": 90.0}, "bulk_modulus_at_fixed_shape_and_sites_GPa": 141, "unstrained_gap_eV": 1.38, "stress_xx_yy_zz_GPa_tension_positive": [7.2, 6.4, 0.0], "atoms": [{"element": "B", "neighbours_ang": "2 As at 2.084, 2 As at 2.109", "bader_charge_e": 0.2}, {"element": "As", "neighbours_ang": "2 B at 2.084, 2 B at 2.109", "bader_charge_e": -0.2}]}, "structure_r2SCAN": {"space_group": "Pnnm (58)", "cell_ang": [[3.451, 0.0, 0.0], [0.0, 4.88, 0.0], [0.0, 0.0, 60.619]], "atoms_ang": ["B 1.724 2.326 0.846", "As -0.001 3.538 0.845", "B -0.001 -0.114 2.528", "As 1.724 1.098 2.530", "B 1.724 2.326 4.214", "As -0.001 3.538 4.212", "B -0.001 -0.114 5.895", "As 1.724 1.098 5.898", "B 1.724 2.326 7.583", "As -0.001 3.538 7.578", "B -0.001 -0.114 9.258", "As 1.724 1.098 9.270", "B 1.724 2.325 10.960", "As -0.001 3.537 10.936", "B -0.001 -0.109 12.611", "As 1.724 1.101 12.658", "B 1.724 2.291 14.420", "As -0.001 3.491 14.232", "As -0.001 0.176 16.084", "B 1.724 1.376 15.896", "As 1.724 2.566 17.658", "B -0.001 3.776 17.705", "As -0.001 0.130 19.379", "B 1.724 1.343 19.356", "As 1.724 2.570 21.046", "B -0.001 3.781 21.058", "As -0.001 0.129 22.738", "B 1.724 1.341 22.733", "As 1.724 2.570 24.418", "B -0.001 3.782 24.421", "As -0.001 0.129 26.104", "B 1.724 1.341 26.102", "As 1.724 2.570 27.786", "B -0.001 3.782 27.788", "As -0.001 0.130 29.471", "B 1.724 1.342 29.470", "As 1.724 2.570 31.154", "B -0.001 3.782 31.155", "As -0.001 0.130 32.839", "B 1.724 1.342 32.838", "As 1.724 2.569 34.522", "B -0.001 3.781 34.523", "As -0.001 0.129 36.208", "B 1.724 1.341 36.205", "As 1.724 2.569 37.887", "B -0.001 3.781 37.893", "As -0.001 0.130 39.579", "B 1.724 1.341 39.568", "As 1.724 2.570 41.246", "B -0.001 3.783 41.270", "As -0.001 0.126 42.967", "B 1.724 1.336 42.920", "As 1.724 2.616 44.541", "B -0.001 3.816 44.729", "B -0.001 -0.149 46.206", "As 1.724 1.051 46.394", "B 1.724 2.331 48.015", "As -0.001 3.541 47.967", "B -0.001 -0.116 49.665", "As 1.724 1.097 49.689", "B 1.724 2.326 51.367", "As -0.001 3.538 51.356", "B -0.001 -0.114 53.042", "As 1.724 1.098 53.048", "B 1.724 2.326 54.730", "As -0.001 3.538 54.727", "B -0.001 -0.114 56.412", "As 1.724 1.098 56.413", "B 1.724 2.326 58.097", "As -0.001 3.538 58.096", "B -0.001 -0.114 59.780", "As 1.724 1.098 59.781"]}, "run_times": ["r²SCAN relaxation of the perfect crystal, in the DFT code (2 atoms): 7 s on 8 vCPUs (AMD EPYC).", "a search of a boundary's structures on the learned potential PET-MAD (72 atoms): 63 s on 16 vCPUs (AMD EPYC).", "r²SCAN relaxation of a fault, with single points of it and of the perfect crystal, in the DFT code (72 atoms): 1,668 s on 16 vCPUs (AMD EPYC 9755).", "r²SCAN relaxation of a fault under its strain or carriers, with single points of it and of the perfect crystal, in the DFT code (72 atoms): 849 s on 16 vCPUs (Intel Xeon).", "HSE06 single points on r²SCAN's structures, in the DFT code (72 atoms): 1,157 s on 32 vCPUs (Intel Xeon).", "PBEsol search for the perfect crystal's volume, in the DFT code (2 atoms): 7 s on 8 vCPUs (AMD EPYC).", "PBEsol single points on r²SCAN's structures, in the DFT code, 2 runs (72 atoms): 60 to 76 s each on 16 vCPUs (AMD EPYC, Intel Xeon).", "LDA search for the perfect crystal's volume, in the DFT code (2 atoms): 5 s on 8 vCPUs (Intel Xeon).", "LDA single points on r²SCAN's structures, in the DFT code, 2 runs (72 atoms): 63 to 208 s each on 16 vCPUs (Intel Xeon).", "TASK single points on r²SCAN's structures, in the DFT code, 2 runs (72 atoms): 241 to 388 s each on 16 vCPUs (Intel Xeon)."]}